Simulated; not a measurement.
{"formula": "Sr3B2S6", "space_group": "C2/c", "property": "lattice thermal conductivity", "of": {"temperature_K": 600}, "method": {"name": "the phonons' Boltzmann equation with three-phonon, four-phonon and isotope scattering, and wave-like tunnelling between branches, on forces from r²SCAN", "program": "The DFT code, phono3py 4.13 and FourPhonon 1.3, with our own scripts for the force constants", "known_error": "In our test of r²SCAN near 300 K on 7 crystals with such strongly damped phonons, it was typically a factor of 1.4 from the measured value, and mostly too low."}, "notes": ["The conductivity is a mean over directions, for the perfect lattice as it is at 0 K, whether or not that survives to this temperature.", "The force constants were fitted to the forces in 70 randomly displaced supercells, with Born charges found by perturbation theory with r²SCAN.", "The strongest bonds set the cubic forces' share, which says little of a loosely held atom.", "The carriers' medians are weighted by the heat that each mode carries, and that of the free path needn't be the product of the other two. These medians follow whichever modes still carry the heat, so more scattering can raise them.", "Branches are counted from the lowest at each wavevector.", "The phonons' mesh has 270 wavevectors, and a listed mode's share of the heat is that of all its equivalent wavevectors together. The modes nearest Γ also stand for the longer waves that the mesh misses, so their shares, and those of the lowest frequencies, depend on the mesh.", "Tunnelling between branches is in the conductivity, and is left out of the shares of the heat and of the medians.", "The grains' walls are taken to scatter every phonon. The values by axis within one grain have the bulk crystal's tunnelling.", "An element's sites are numbered in the order in which the structure lists them.", "Wavevectors q are in the reciprocal axes of the conventional cell.", "The remaining notes are on the crystal's structure and ground state.", "The gap in r²SCAN is typically 20 to 30% too narrow, by our tests."], "caution": "Some of these results are doubtful; see the notes after them.", "structure": {"cell": {"a": 10.241, "b": 6.646, "c": 15.512, "beta": 102.3}, "sites": [["Sr", "4e", 0, 0.0192, 0.25], ["Sr", "8f", 0.1628, 0.4862, 0.5868], ["B", "8f", 0.1386, 0.3967, 0.8649], ["S", "8f", 0.0744, 0.2027, 0.9294], ["S", "8f", 0.111, 0.3416, 0.3923], ["S", "8f", 0.2218, 0.3069, 0.7801]], "relaxed_in": "r²SCAN", "starting_structure": "a measured one from the Crystallography Open Database"}, "values": {"conductivity_W_per_m_K": 0.91, "conductivity_by_axis_W_per_m_K": {"a": 0.98, "b": 0.88, "c": 0.83}, "principal_conductivities_W_per_m_K": [0.8, 0.88, 1.1], "isotopically_pure_conductivity_W_per_m_K": 0.92, "conductivity_in_100_nm_grains_W_per_m_K": 0.82, "conductivity_by_axis_within_one_100_nm_grain_W_per_m_K": {"a": 0.9, "b": 0.78, "c": 0.74}, "frequency_below_which_heat_is_carried_in_100_nm_grains_cm-1": {"50%": 53, "90%": 110}, "percent_of_heat_by_the_lowest_three_branches_in_100_nm_grains": 52, "lattice_thermal_diffusivity_mm2_per_s": 0.55, "isochoric_heat_capacity_MJ_per_m3_K": 1.67, "heat_carriers": {"median_free_path_nm": 8.2, "median_speed_km_per_s": 2.5, "median_lifetime_ps": 3.0, "percent_of_heat_capacity_that_carries_half_the_heat": 0.75}, "frequency_below_which_heat_is_carried_cm-1": {"50%": 47, "90%": 105}, "percent_of_heat_by_frequency_cm-1": {"0 to 20": 6, "20 to 40": 37, "40 to 60": 22, "60 to 80": 13, "80 to 100": 10, "100 to 120": 5, "120 to 140": 2, "140 to 160": 2, "over 160": 4}, "percent_of_heat_by_branch": {"1": 13, "2": 28, "3": 16, "4": 8, "5": 10, "6": 2, "7 to 66": 23}, "modes_that_carry_the_most_heat": [{"branch": 3, "at": "q = (0, 1/9, 0)", "equivalent_wavevectors": 2, "frequency_cm-1": 28, "speed_km_per_s": 4.9, "lifetime_ps": 14, "percent_of_heat": 4.8}, {"branch": 2, "at": "q = (0, 0, 1/3)", "equivalent_wavevectors": 2, "frequency_cm-1": 23, "speed_km_per_s": 3.0, "lifetime_ps": 25, "percent_of_heat": 4.7}, {"branch": 2, "at": "q = (1/5, 1/9, 0)", "equivalent_wavevectors": 4, "frequency_cm-1": 27, "speed_km_per_s": 3.1, "lifetime_ps": 15, "percent_of_heat": 4.1}, {"branch": 3, "at": "q = (1/5, 0, 0)", "equivalent_wavevectors": 2, "frequency_cm-1": 31, "speed_km_per_s": 4.7, "lifetime_ps": 7.9, "percent_of_heat": 3.1}, {"branch": 2, "at": "q = (0, 1/9, 1/3)", "equivalent_wavevectors": 4, "frequency_cm-1": 28, "speed_km_per_s": 3.2, "lifetime_ps": 9.4, "percent_of_heat": 3.1}, {"branch": 3, "at": "q = (1/5, 1/9, 0)", "equivalent_wavevectors": 4, "frequency_cm-1": 40, "speed_km_per_s": 4.3, "lifetime_ps": 4.0, "percent_of_heat": 2.2}, {"branch": 2, "at": "q = (1/5, 0, 0)", "equivalent_wavevectors": 2, "frequency_cm-1": 19, "speed_km_per_s": 3.3, "lifetime_ps": 11, "percent_of_heat": 2.1}, {"branch": 5, "at": "q = (1/5, 0, 1/3)", "equivalent_wavevectors": 2, "frequency_cm-1": 54, "speed_km_per_s": 4.7, "lifetime_ps": 5.1, "percent_of_heat": 1.6}], "heat_capacity_weighted_anharmonic_linewidth_percent_of_frequency": 5.5, "cubic_forces_at_classical_thermal_displacements_percent_of_harmonic": 24, "four_phonon_percent_of_heat_carrying_phonons_scattering": 14, "tunnelling_percent_of_conductivity": 31}, "ground_state": {"method": "r²SCAN", "program": "dft", "energy_above_hull_meV_per_atom": 0, "magnetic_order": "none"}, "notes_on_the_results": {"notes": ["The direction of the lowest principal value lies 20° from c.", "The conductivity would be 13% higher without four-phonon scattering, and unchanged in the relaxation-time approximation.", "Our own correction for the longest sound waves, which phono3py's mesh samples poorly, gives 10% of the conductivity.", "Tunnelling isn't calculated again for the mean values without four-phonon scattering, with one isotope of each element and in grains, but is held at 0.28 W/(m K).", "By the fitted force constants, the lowest optical mode at Γ is 44 cm⁻¹, moving the atoms mostly along b, with 53% of its kinetic energy on Sr (28% on Sr2 and 25% on Sr1) and 41% on S (17% on S3 and 12% on S2); and the lowest mode of the waves that double the cell, at q = (0, 0, 1/2), is 27 cm⁻¹, moving the atoms mostly along b, with 55% of its kinetic energy on Sr (35% on Sr2 and 20% on Sr1) and 40% on S (14% on S3 and 13% on S1). Under 40 cm⁻¹ the fit can be off by tens of cm⁻¹, and can hide a weak instability.", "At 600 K its phonons are strongly damped. Heat then also shifts their frequencies, which is left out, and can change the value by a third or more.", "A separate calculation of its harmonic spectrum, by frozen waves, found no imaginary mode at its own wavevectors."]}, "run_times": {"this_property": ["Drawing of randomly displaced supercells: 2 s on 4 vCPUs (AMD EPYC).", "r²SCAN single point, 74 runs: from 8 s (66 atoms, 3 k-points) to 39 s (110 atoms, 2×2×2 k-mesh) on 16 vCPUs (AMD EPYC), summing to 21 min.", "r²SCAN DFPT permittivity and Born charges with their ground state (22 atoms, 32 k-points, further k-points of its own for the field's response): 33 s on 16 vCPUs (AMD EPYC).", "phono3py and FourPhonon, phonon Boltzmann transport with three-phonon scattering and randomly sampled four-phonon processes, after a fit of force constants to given forces (22 atoms, 270 three-phonon q-points): 5.4 min on 16 vCPUs (Intel Xeon).", "Together these used 7.2 vCPU-hours."]}}